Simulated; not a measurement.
{"formula": "Cu2CdSnS4", "space_group": "I-42m", "property": "electronic permittivity and Born charges", "method": {"name": "HSE06 perturbation theory, with the ions held, on the structure from r²SCAN", "program": "dft", "known_error": "In our tests of HSE06 on 19 crystals without moments, the electronic permittivity was typically 2% from the measured one, and at worst 35% too low."}, "notes": ["The structure's stability wasn't tested in HSE06.", "The remaining notes are on the crystal's structure and ground state.", "The ground state's two gaps alone don't show whether spin–orbit coupling has inverted the bands.", "r²SCAN puts Cu's and Ag's filled d levels too high, so such a compound's gap is typically 0.6 to 1.1 eV too narrow, and can close."], "caution": "Some of these results are doubtful; see the notes after them.", "structure": {"cell": {"a": 5.583, "c": 10.879}, "sites": [["Cu", "4d", 0, 0.5, 0.25], ["Cd", "2a", 0, 0, 0], ["Sn", "2b", 0, 0, 0.5], ["S", "8i", 0.2415, 0.2415, 0.3603]], "relaxed_in": "r²SCAN", "starting_structure": "a calculated one from the Materials Project"}, "values": {"electronic_permittivity": null, "refractive_index": null, "principal_refractive_indices": null, "birefringence": null, "reflectance_below_the_gap": null, "electronic_polarisability_Å3_per_formula_unit": null, "electronic_permittivity_tensor": null, "born_charges_e": null}, "ground_state": {"method": "r²SCAN", "program": "dft", "energy_above_hull_meV_per_atom": 6, "magnetic_order": "none"}, "notes_on_the_results": {"notes": ["The numbers that follow are only as calculated, and are too unsure to count as results. The response to a field didn't converge with the k-points of our usual mesh, and no finer one was run.", "Electronic permittivity ε∞, with the ions held: 6.64 in the plane of a and b and 7.21 along c, with a mean of 6.83. Well below the gap and above the vibrations, the mean gives a refractive index of 2.614, and the birefringence is 0.107, with the higher index for a field along c.", "Born charges in e, as means over directions: Cu +0.87, Cd +2.29 (principal values +1.93, +2.47 and +2.47), Sn +3.11, S −1.78 (principal values −2.41, −1.71 and −1.23).", "Where the gap without exact exchange is narrow or closed, as it is here, HSE06's electronic permittivity can be far off.", "Spin–orbit coupling may invert the bands, and these values, which leave it out, could then be far off."]}, "run_times": {"this_property": ["HSE06 single point (8 atoms, 75 k-points): 40 s on 16 vCPUs (AMD EPYC).", "HSE06 DFPT permittivity and Born charges with their ground state (8 atoms, 75 k-points): 7.4 min on 16 vCPUs (AMD EPYC).", "Together these used 2.1 vCPU-hours."]}}